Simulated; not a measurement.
{"formula": "Al2Te3", "space_group": "P2_1/c", "property": "band gap under pressure", "method": {"name": "r²SCAN+rVV10, from cells of slightly less and more volume with the shape and atoms relaxed, at 0 K", "program": "dft", "known_error": "In our tests of r²SCAN on nine mostly stiff crystals without moments, the gap's dE/d ln V was on average 1.0 eV from the measured one and its dE/dP 7 meV per GPa, though a soft crystal's error per GPa can be many times that."}, "notes": ["Its molecules, chains or layers are only weakly bound to one another, so the modulus, and any slope per GPa, is rough.", "The slopes leave out spin–orbit coupling, which can change them.", "The remaining notes are on the crystal's structure and ground state.", "The gap in r²SCAN+rVV10 is typically 20 to 30% too narrow, by our tests.", "With spin–orbit coupling a gap in r²SCAN+rVV10 is usually too narrow, so it needn't be nearer the real one than the gap without."], "caution": "The crystal's structure or ground state is in some doubt; see the notes after the results.", "structure": {"cell": {"a": 7.205, "b": 12.895, "c": 14.312, "beta": 89.93}, "sites": [["Al", "4e", 0.0695, 0.0698, 0.316], ["Al", "4e", 0.0811, 0.7487, 0.8108], ["Al", "4e", 0.4206, 0.0907, 0.6959], ["Al", "4e", 0.4299, 0.0926, 0.1762], ["Te", "4e", 0.0737, 0.076, 0.129], ["Te", "4e", 0.0805, 0.7415, 0.1329], ["Te", "4e", 0.0942, 0.0926, 0.6061], ["Te", "4e", 0.4101, 0.7419, 0.8973], ["Te", "4e", 0.4162, 0.0784, 0.874], ["Te", "4e", 0.4257, 0.0854, 0.363]], "relaxed_in": "r²SCAN+rVV10", "starting_structure": "a calculated one from the Materials Project"}, "values": {"gap_slope_with_pressure_meV_per_GPa": -117, "gap_slope_with_log_volume_eV": 2.01, "least_direct_gap_slope_with_log_volume_eV": 2.64, "hydrostatic_bulk_modulus_GPa": 17.1}, "ground_state": {"method": "r²SCAN+rVV10", "program": "dft", "energy_above_hull_meV_per_atom": 0, "band_gap_eV": 2.09, "band_gap_with_spin_orbit_eV": 1.96, "magnetic_order": "none"}, "notes_on_the_results": {"notes": ["With 2% less and more volume (steps of 0.02 in ln V), and the shape and atoms relaxed, the pressure changes by +0.37 and −0.31 GPa, which is a bulk modulus of 17.1 GPa. Each 1% of volume changes a by 0.16%, b by 0.33% and c by 0.51%, and the angles too.", "The r²SCAN+rVV10 gap changes by −41 meV when squeezed and by +40 meV when stretched, so dE/d ln V is 2.01 eV and dE/dP is −117.1 meV per GPa.", "The least direct gap changes by −53 meV when squeezed and by +52 meV when stretched, so its dE/d ln V is 2.64 eV and its dE/dP is −153.9 meV per GPa.", "The remaining notes are on the crystal's structure and ground state.", "The ground state's band edges weren't searched for again with spin–orbit coupling, so its gap with that may be too wide."]}, "run_times": {"this_property": ["r²SCAN+rVV10 relaxation in a fixed cell, 9 runs (40 atoms, 45 k-points): from 50 s (3 steps) to 1.9 min (5 steps) on 16 vCPUs, summing to 12 min.", "r²SCAN+rVV10 single point with band energies, 3 runs (40 atoms, 8 k-points, bands at 18 k-points): 23 to 27 s each on 16 vCPUs (AMD EPYC), summing to 73 s.", "Together these used 3.4 vCPU-hours."]}}